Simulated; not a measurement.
{"formula": "YPtB4", "space_group": "I4/mmm", "property": "electric field gradients and quadrupole couplings", "method": {"name": "r²SCAN", "program": "dft", "known_error": "These runs use's own PAW data, which differ from the ground state's."}, "notes": ["The gradients are for atoms at rest. Vzz is the tensor's principal value of largest size. A coupling is the size of eQVzz/h, for the isotope's tabulated quadrupole moment Q (Stone, IAEA, INDC(NDS)-0833, 2021). A site's number counts its element's sites in the structure's order.", "Spin–orbit coupling is left out, which can move the gradients at and beside Pt. In our tests it moved some heavy elements' by next to nothing, and Bi's in Bi₂Se₃ by over half.", "We haven't compared a gradient at Pt with measurement, so the known error doesn't cover it."], "values": {"sites": {"Y1": {"Vzz_1e21_V_per_m2": -2.03, "asymmetry": 0.0}, "Y2": {"Vzz_1e21_V_per_m2": -4.42, "asymmetry": 0.0}, "Pt": {"Vzz_1e21_V_per_m2": 6.42, "asymmetry": 0.19, "Vzz_axis": "along c"}, "B1": {"Vzz_1e21_V_per_m2": -1.05, "asymmetry": 0.36, "isotope": "11B", "quadrupole_coupling_size_MHz": 1.03, "highest_NQR_line_MHz": 0.526}, "B2": {"Vzz_1e21_V_per_m2": -1.26, "asymmetry": 0.24, "isotope": "11B", "quadrupole_coupling_size_MHz": 1.24, "highest_NQR_line_MHz": 0.626}}}, "structure": {"cell": {"a": 7.868, "c": 8.599}, "sites": [["Y", "4d", 0, 0.5, 0.25], ["Y", "4e", 0, 0, 0.2946], ["Pt", "8i", 0.2417, 0, 0], ["B", "16l", 0.2366, 0.3931, 0], ["B", "16m", 0.2399, 0.2399, 0.1533]], "relaxed_in": "r²SCAN", "starting_structure": "a guess, made by putting other elements into another crystal's structure, and relaxing or resizing it with learned potentials"}, "ground_state": {"method": "r²SCAN", "program": "dft", "energy_above_hull_meV_per_atom": 0, "magnetic_order": "none"}, "notes_on_the_results": {"notes": ["By Löwdin's projections in the DFT code, Pt's d orbitals hold 8.69 electrons, and dxy + dx²−y² − (dxz + dyz)/2 − dz² is −0.09, with z along the axis of Vzz. These counts move charge from anions to cations, so they compare only between sites with like neighbours, and to about 0.03 electron. A positive imbalance makes Vzz more positive, but uneven p orbitals, which aren't counted, often outweigh it.", "The gradient at Pt is what is left of large parts that cancel.", "At Y1, Y2, B1 and B2, a coarser mesh of k-points may change the gradient by up to a quarter, or by 0.04 × 10²¹ V/m² where it is small."]}, "run_times": {"this_property": ["r²SCAN single point with electric field gradients (24 atoms, 9×9×9 k-mesh): 2.3 min on 4 vCPUs (Intel Xeon).", "r²SCAN single point with electric field gradients on a coarser k-mesh as a check (24 atoms, 7×7×7 k-mesh): 22 s on 4 vCPUs (Intel Xeon).", "r²SCAN single point (24 atoms, 7×7×7 k-mesh): 11 s on 16 vCPUs (AMD EPYC).", "Together these used 14 vCPU-minutes."]}}